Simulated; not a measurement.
{"formula": "Cs2PbSnI6", "space_group": "P4/mmm", "property": "Mössbauer parameters", "of": {"nucleus": "119Sn"}, "method": {"name": "r²SCAN+rVV10", "program": "dft", "known_error": "In our tests its isomer shifts missed 27 measured ones by 0.12 mm/s on average, and its splittings were typically a quarter off, and too large for tin(II)."}, "notes": ["The parameters are for atoms at rest. Velocities are for the γ ray of 23.87 keV. The splitting has the sign of eQVzz, for the excited level's tabulated quadrupole moment Q of −132 mb (Stone, IAEA, INDC(NDS)-0833, 2021).", "The isomer shift is against CaSnO₃ or SnO₂, from the density at the nucleus by a straight line that is fitted to the measured shifts of 27 sites. How well it ranks similar crystals hasn't been tested.", "Spin–orbit coupling is left out, which can move the gradients at and beside Pb, Sn and I. In our tests it moved some heavy elements' by next to nothing, and Bi's in Bi₂Se₃ by over half.", "The remaining notes are on the crystal's structure and ground state.", "The ground state's two gaps alone don't show whether spin–orbit coupling has inverted the bands.", "Without spin–orbit coupling, the gap in r²SCAN+rVV10 of a compound of Pb, Bi or Po can be far wider than the real one, as it is in PbTe and Bi₂Te₃.", "With spin–orbit coupling a gap in r²SCAN+rVV10 is usually too narrow, unless the bands are inverted, so it needn't be nearer the real one than the gap without."], "values": {"sites": {"Sn": {"isomer_shift_mm_per_s": 3.82, "quadrupole_splitting_mm_per_s": 0.04, "Vzz_1e21_V_per_m2": -0.54, "asymmetry": 0, "Vzz_axis": "along c (towards a neighbouring I)"}}}, "structure": {"cell": {"a": 6.217, "c": 12.422}, "sites": [["Cs", "2g", 0, 0, 0.2522], ["Pb", "1c", 0.5, 0.5, 0], ["Sn", "1d", 0.5, 0.5, 0.5], ["I", "2e", 0, 0.5, 0.5], ["I", "2f", 0, 0.5, 0], ["I", "2h", 0.5, 0.5, 0.2529]], "relaxed_in": "r²SCAN+rVV10", "starting_structure": "a calculated one from the Alexandria database"}, "ground_state": {"method": "r²SCAN+rVV10", "program": "dft", "energy_above_hull_meV_per_atom": 46, "magnetic_order": "none"}, "notes_on_the_results": {"notes": ["By Löwdin's projections, Sn's valence shell holds 1.90 s and 1.76 p electrons, of which the p orbital along the axis of Vzz holds 0.59 electrons, and the two across it 0.59 each on average. These counts move charge from anions to cations, so they compare only between sites with like neighbours, and to about 0.03 electron. In our tests an imbalance of under 0.2 electron followed the gradient poorly. In a few test crystals an s electron was worth about +3.6 mm/s of shift, and a p electron −0.4."]}, "run_times": {"this_property": ["r²SCAN+rVV10 single point with electric field gradients (10 atoms, 72 k-points): 34 s on 4 vCPUs (Intel Xeon).", "r²SCAN+rVV10 single point (10 atoms, 72 k-points): 55 s on 4 vCPUs (Intel Xeon).", "Together these used 5.9 vCPU-minutes."]}}